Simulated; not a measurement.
{"series": "added HX (4.1 per nm², or 1/3 for each (1×1) cell of the unreconstructed face), on 4H-SiC(0001), with one H on each top Si atom", "what_changes": "the halogen X", "about": "These values are gathered from the members' own records, and the series may have further members that aren't given here. A pair of members is compared in the methods that have both. The methods disagree on it if two put it in opposite orders, each by more than any stated margin, and it's otherwise too close to tell if one is within that margin. Signs are counted likewise. A percentage is null where the mean size is within the margin. Agreement between methods doesn't show that they're right.", "quantities": [{"quantity": "the mean energy of HX(g) → HX(surface, split or whole), in eV", "methods_and_checks": ["r²SCAN+rVV10, on the lowest structures that a search on learned potentials and DFT's relaxations found. A mean or a change counts from the starting surface. RPBE, rev-vdW-DF2 and HSE06 are single points on the r²SCAN+rVV10 structures and lattice, and of those only rev-vdW-DF2 has dispersion. The cell keeps the untreated lattice, so a modified layer can be strained. Energies have no zero-point, thermal or spin–orbit terms, and none is a barrier. Against measurements, r²SCAN+rVV10 overbound atoms on metals by a mean 12% of their bonds (28% for halogens), where RPBE erred by 5%, and its shifts of levels were off by 38%. Both missed our marks. No binding energy was checked on a semiconductor."], "members": [{"member": "F", "note": "Back bonds broken in the cell: 5. Added atoms that lie beneath a neighbour: 0. Atoms other than H, N, O, S and halogens that lie over 1.2 Å from the starting places that they best match: 1 C (up to 4.3 Å; 1 lifted by over 1.5 Å, and at most 2.5) and 1 Si (up to 3.2 Å; 1 lifted by over 1.5 Å, and at most 2.8). Still whole: 0 of the 4 HF. New bonds among the surface's own atoms: 1 C–Si.", "r²SCAN+rVV10": -1.1, "RPBE": -0.68, "rev-vdW-DF2": -0.94, "HSE06": -0.88}, {"member": "Cl", "note": "Back bonds broken in the cell: 5. Added atoms that lie beneath a neighbour: 0. Atoms other than H, N, O, S and halogens that lie over 1.2 Å from the starting places that they best match: 1 C (up to 4.3 Å; 1 lifted by over 1.5 Å, and at most 2.6) and 1 Si (up to 3.2 Å; 1 lifted by over 1.5 Å, and at most 2.9). Still whole: 0 of the 4 HCl. New bonds among the surface's own atoms: 1 C–Si.", "r²SCAN+rVV10": -0.68, "RPBE": -0.22, "rev-vdW-DF2": -0.59, "HSE06": -0.45}], "agreement": {"margin": 0.03, "all methods": {"on_each_member's_sign": {"agree": 2, "disagree": 0}, "on_each_pair's_order": {"agree": 1, "disagree": 0}}, "RPBE against r²SCAN+rVV10": {"on_each_member's_sign": {"agree": 2, "disagree": 0}, "on_each_pair's_order": {"agree": 1, "disagree": 0}, "mean_difference": 0.44, "mean_absolute_difference_as_percent_of_the_mean_size": 49.4, "mean_absolute_difference_in_changes_between_members_as_percent_of_their_mean_size": 9.5}, "rev-vdW-DF2 against r²SCAN+rVV10": {"on_each_member's_sign": {"agree": 2, "disagree": 0}, "on_each_pair's_order": {"agree": 1, "disagree": 0}, "mean_difference": 0.125, "mean_absolute_difference_as_percent_of_the_mean_size": 14.0, "mean_absolute_difference_in_changes_between_members_as_percent_of_their_mean_size": 16.7}, "HSE06 against r²SCAN+rVV10": {"on_each_member's_sign": {"agree": 2, "disagree": 0}, "on_each_pair's_order": {"agree": 1, "disagree": 0}, "mean_difference": 0.225, "mean_absolute_difference_as_percent_of_the_mean_size": 25.3, "mean_absolute_difference_in_changes_between_members_as_percent_of_their_mean_size": 2.4}}}, {"quantity": "the rise of the vacuum level over the slab's inside, in eV", "methods_and_checks": ["r²SCAN+rVV10, on the lowest structures that a search on learned potentials and DFT's relaxations found. A mean or a change counts from the starting surface. RPBE, rev-vdW-DF2 and HSE06 are single points on the r²SCAN+rVV10 structures and lattice, and of those only rev-vdW-DF2 has dispersion. The cell keeps the untreated lattice, so a modified layer can be strained. Energies have no zero-point, thermal or spin–orbit terms, and none is a barrier. Against measurements, r²SCAN+rVV10 overbound atoms on metals by a mean 12% of their bonds (28% for halogens), where RPBE erred by 5%, and its shifts of levels were off by 38%. Both missed our marks. No binding energy was checked on a semiconductor. A rebuilt layer's shift of levels depends on the structure that its search ended in, which all the methods share. In 76 such layers a second search moved it by a mean 22% (0.24 eV) in r²SCAN+rVV10, and by up to 2 eV, with a change of sign. It moved 78 plain overlayers' shifts by a mean 4%, and seven of those by 0.05 to 0.5 eV."], "members": [{"member": "F", "r²SCAN+rVV10": 0.61, "RPBE": 0.59, "rev-vdW-DF2": 0.6, "HSE06": 0.68}, {"member": "Cl", "r²SCAN+rVV10": 0.47, "RPBE": 0.46, "rev-vdW-DF2": 0.45, "HSE06": 0.53}], "agreement": {"margin": 0.03, "all methods": {"on_each_member's_sign": {"agree": 2, "disagree": 0}, "on_each_pair's_order": {"agree": 1, "disagree": 0}}, "RPBE against r²SCAN+rVV10": {"on_each_member's_sign": {"agree": 2, "disagree": 0}, "on_each_pair's_order": {"agree": 1, "disagree": 0}, "mean_difference": -0.015, "mean_absolute_difference_as_percent_of_the_mean_size": 2.8, "mean_absolute_difference_in_changes_between_members_as_percent_of_their_mean_size": 7.1}, "rev-vdW-DF2 against r²SCAN+rVV10": {"on_each_member's_sign": {"agree": 2, "disagree": 0}, "on_each_pair's_order": {"agree": 1, "disagree": 0}, "mean_difference": -0.015, "mean_absolute_difference_as_percent_of_the_mean_size": 2.8, "mean_absolute_difference_in_changes_between_members_as_percent_of_their_mean_size": 7.1}, "HSE06 against r²SCAN+rVV10": {"on_each_member's_sign": {"agree": 2, "disagree": 0}, "on_each_pair's_order": {"agree": 1, "disagree": 0}, "mean_difference": 0.065, "mean_absolute_difference_as_percent_of_the_mean_size": 12.0, "mean_absolute_difference_in_changes_between_members_as_percent_of_their_mean_size": 7.1}}}, {"quantity": "the energy to take off SiHX₂(g), in eV", "methods_and_checks": ["r²SCAN+rVV10. Each value is one local removal from the lowest structure that a search found, with ligands from within 5 Å. What stays behind was only relaxed, so a value is an upper bound, and can jump by several eV between members with the atom that was within reach and how well its hole heals. All the methods share those structures, so their agreement doesn't make such a jump a trend in etching. None has been checked against a measurement. RPBE, rev-vdW-DF2 and HSE06 are single points on the r²SCAN+rVV10 structures and lattice, and of those only rev-vdW-DF2 has dispersion. The cell keeps the untreated lattice, so a modified layer can be strained. Energies have no zero-point, thermal or spin–orbit terms, and none is a barrier."], "members": [{"member": "F", "note": "Bonds cut: 1 C–Si. It had 3 of its 3 ligands already.", "r²SCAN+rVV10": 4.08, "RPBE": 3.39, "rev-vdW-DF2": 4.07, "HSE06": 3.89}, {"member": "Cl", "note": "Bonds cut: 1 C–Si. It had 3 of its 3 ligands already.", "r²SCAN+rVV10": 3.92, "RPBE": 3.07, "rev-vdW-DF2": 3.97, "HSE06": 3.6}], "agreement": {"margin": 0.03, "all methods": {"on_each_member's_sign": {"agree": 2, "disagree": 0}, "on_each_pair's_order": {"agree": 1, "disagree": 0}}, "RPBE against r²SCAN+rVV10": {"on_each_member's_sign": {"agree": 2, "disagree": 0}, "on_each_pair's_order": {"agree": 1, "disagree": 0}, "mean_difference": -0.77, "mean_absolute_difference_as_percent_of_the_mean_size": 19.2, "mean_absolute_difference_in_changes_between_members_as_percent_of_their_mean_size": 100.0}, "rev-vdW-DF2 against r²SCAN+rVV10": {"on_each_member's_sign": {"agree": 2, "disagree": 0}, "on_each_pair's_order": {"agree": 1, "disagree": 0}, "mean_difference": 0.02, "mean_absolute_difference_as_percent_of_the_mean_size": 0.8, "mean_absolute_difference_in_changes_between_members_as_percent_of_their_mean_size": 37.5}, "HSE06 against r²SCAN+rVV10": {"on_each_member's_sign": {"agree": 2, "disagree": 0}, "on_each_pair's_order": {"agree": 1, "disagree": 0}, "mean_difference": -0.255, "mean_absolute_difference_as_percent_of_the_mean_size": 6.4, "mean_absolute_difference_in_changes_between_members_as_percent_of_their_mean_size": 81.2}}}]}